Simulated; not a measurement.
{"formula": "Cs3AgCd2F9", "space_group": "P-3m1", "property": "band gap", "method": {"name": "HSE06, without phonons or spin–orbit coupling", "program": "dft", "known_error": "We have no test on such magnets, and in our tests on 44 magnetic insulators of 3d metals HSE06 missed the measured gap by 0.7 eV on average."}, "notes": ["The least direct gap is taken within one spin.", "HSE06's band edges were sought on its k-mesh, at points where the ground state's bands lie at or near their edges, and where its own levels pointed to a narrower gap. So a place that symmetry doesn't fix is usually taken from those bands, and is only rough.", "Coordinates of k are in the reciprocal axes of the conventional cell.", "The remaining notes are on the crystal's structure and ground state.", "Without a U, r²SCAN can turn an insulating oxide or halide with moments into a metal.", "r²SCAN can give a metal moments that are too large, or that the real one lacks, and can choose the wrong order."], "caution": "Some of these results are doubtful; see the notes after them.", "values": {"band_gap_eV": 1.13, "gap_type": "indirect", "valence_top_at": "A", "conduction_bottom_at": "near k = (0.22, 0.22, 0.5)", "least_direct_gap_eV": 1.39, "least_direct_gap_at": "near k = (0.22, 0.17, 0.39)", "sizes_of_the_largest_moments_within_atomic_spheres_μB": {"Ag": 0.64}}, "structure": {"cell": {"a": 6.313, "c": 7.738}, "sites": [["Cs", "1a", 0, 0, 0], ["Cs", "2d", "1/3", "2/3", 0.3366], ["Ag", "1b", 0, 0, 0.5], ["Cd", "2d", "1/3", "2/3", 0.8338], ["F", "3e", 0.5, 0, 0], ["F", "6i", 0.1675, 0.8325, 0.667]], "relaxed_in": "r²SCAN", "starting_structure": "a calculated one from the Alexandria database"}, "ground_state": {"method": "r²SCAN", "program": "dft", "energy_above_hull_meV_per_atom": 29, "band_gap_eV": 0.0, "magnetic_order": "ferromagnetic", "kind_of_order_is_decided_in_this_method": false}, "notes_on_the_results": {"notes": ["Both edges belong to the minority spin.", "HSE06's state is the lower of two that were found with the d or f orbitals filled differently, by 18 meV per atom.", "The structure was relaxed as a metal's, since r²SCAN leaves it no gap.", "The remaining notes are on the crystal's structure and ground state.", "The magnetic order is undecided, since the lowest states are too close to rank with confidence.", "The Ag ions lie on a symmetry axis and, by a rough count from the net moment, may have their d level partly filled. Uniform strains that split it led to no clearly lower state, but no run started from a Jahn–Teller distortion that alternates from ion to ion. So r²SCAN could have missed a gap that needs such a distortion, or an order of the orbitals or charges.", "The ground state's Fermi level lies about 0.2 eV below a gap of about 3.1 eV, with 1 hole between them for every 15 atoms."]}, "run_times": {"this_property": ["HSE06 single point with band energies (15 atoms, 72 k-points, bands at 3 k-points, spin-polarised): 5.0 min on 16 vCPUs (Intel Xeon).", "PBEsol+U single point, 3 runs (15 atoms, 18 k-points, spin-polarised): 14 to 33 s each on 4 vCPUs (Intel Xeon), summing to 72 s.", "PBEsol+U search for the lowest filling of the orbitals (15 atoms, 18 k-points, spin-polarised, light settings): 2.8 min on 4 vCPUs (Intel Xeon).", "PBEsol+U single point, 3 runs (15 atoms, 18 k-points, spin-polarised): 17 to 18 s each on 4 vCPUs (Intel Xeon), summing to 52 s.", "HSE06 single point with band energies, 2 runs (15 atoms, 72 k-points, spin-polarised): 96 s (bands at 3 k-points) and 2.2 min (bands at 26 k-points) on 32 vCPUs (Intel Xeon).", "Together these used 3.7 vCPU-hours."]}}